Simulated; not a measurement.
{"material": "amorphous Zr₀.₈Hf₀.₂O₁.₂₂N₀.₅₂ on Ge", "family": "amorphous insulators on silicon, germanium and other cubic channels", "design": {"channel": "Ge", "host": "Zr", "guest": "Hf", "share": 0.2, "nitrogen": 0.3}, "what": "one periodic stack of amorphous Zr₀.₈Hf₀.₂O₁.₂₂N₀.₅₂ and Ge(001), with two interfaces", "formula": "Hf9Zr37Ge88N28O66", "method": "A stack is periodic, with two abrupt interfaces on Ge(001), and has no native oxide, interlayer, hydrogen or fixed charge. The insulator has just enough extra anions to take the electrons of the faces' cut bonds. The insulator was melted and quenched between the faces by the learned potential PET-MAD, with every mass set to 25 u, under restraints that keep the channel whole, its back bonds free of anions, the anions apart and the film unpolarised. Then r²SCAN relaxed it for up to about eight steps at one k-point, with the channel's inner planes held, and lined up the two sides by the potentials at their atoms. The insulator's edges are medians over 6 cells of the glass alone, which PET-MAD quenched and r²SCAN relaxed. They are from PBE0 with 1/ε∞ of exact exchange, in one snapshot of PET-MAD's zero-point and 300 K vibrations. The channel's edges are HSE06's at r²SCAN's lattice, with the valence edge raised as spin–orbit coupling raises r²SCAN's. The code is our DFT code, but for the channel's lattice and spin–orbit shift and the glass's ε∞, which are VASP's.", "check_against_measurements": {"summary": "This method failed its check, against internal photoemission from one group on 12 channels and photoemission from seven groups on silicon. Between channels, a change in the insulator's conduction edge over the channel's valence edge was 0.68 eV off (root mean square), where 0.5 was allowed and predicting no change gives 0.70. A change of insulator was 0.69 eV off for electrons, against 0.64, and 0.87 for holes, against 0.92. Without silica, both were about twice as far off as predicting no change. Against internal photoemission, the conduction edges of insulators other than silica lay 0.5 eV too low on silicon, on average, and 0.5 eV too high on germanium. Barriers for holes were 0.7 eV too high on average, and Al₂O₃'s and HfO₂'s on silicon 0.9 to 2.3 eV too high. Nine of the alloy channels weren't compared, SiGe among them. The channel's gap, which the barrier for electrons subtracts, is unchecked, as are the density, the permittivity and the bonds.", "properties": {}}, "caveats": ["The potential feels no long-range field, and it sets where the ions near the interface end up, and so the interface's dipole. Melting eight pairs again in r²SCAN moved their mean barriers by up to 0.7 eV, and the standard errors leave that out.", "A stack has a gap if r²SCAN gives it over 0.3 eV at its one k-point. The others are averaged in, and the mean is unsound if they are the majority.", "By our own rule, a cell is partly crystallised if its cations' strongest Bragg peak is over half a perfect crystal's. Glassy ones have 0.15 to 0.4 of it, and some lie between.", "The hybrid's gaps of these glasses can miss those of real films by about 2 eV either way. Silica's is 9.9 eV against a measured 8.9 (Afanas'ev and Stesmans, 2000)."], "this_stack": {"electron_barrier_ev": 1.545, "hole_barrier_ev": 1.825, "r2scan_gap_at_one_k_point_ev": 0.177}, "mean_of_all_stacks": {"electron_barrier_ev": 1.471, "hole_barrier_ev": 1.901, "percent_with_a_gap": 60.0}, "partly_crystallised": false, "strongest_bragg_peak_of_the_cations": 0.271, "mean_atom_of_the_channel_faces": {"bonds_to_insulator_anions": 1.938, "bonds_to_insulator_cations": 0.0, "bonds_along_the_face": 0.125, "share_with_under_four_bonds": 0.0}, "largest_force_left_ev_angstrom": 0.128, "quench_ps": 13.8, "structure_from_learned_potential": {"lattice_angstrom": [[11.361, 0.0, 0.0], [0.0, 11.361, 0.0], [0.0, 0.0, 30.3]], "sites_fractional": [["Ge", 0.956, 0.9932, 0.4796], ["Ge", 0.2805, 0.2668, 0.4713], ["Ge", 0.0233, 0.5282, 0.475], ["Ge", 0.2312, 0.7228, 0.4723], ["Ge", 0.5203, 0.0357, 0.4688], ["Ge", 0.7228, 0.2384, 0.474], ["Ge", 0.4739, 0.4948, 0.4578], ["Ge", 0.7713, 0.7649, 0.4724], ["Ge", 0.1171, 0.3667, 0.4287], ["Ge", 0.3795, 0.1332, 0.4189], ["Ge", 0.1191, 0.8871, 0.4326], ["Ge", 0.3579, 0.629, 0.4144], ["Ge", 0.6337, 0.383, 0.422], ["Ge", 0.8567, 0.1194, 0.4246], ["Ge", 0.6284, 0.8797, 0.4257], ["Ge", 0.8876, 0.6342, 0.4233], ["Ge", 0.9934, 0.2443, 0.3789], ["Ge", 0.2484, 0.9999, 0.3784], ["Ge", 0.0093, 0.7604, 0.3773], ["Ge", 0.2366, 0.4899, 0.3746], ["Ge", 0.5073, 0.2572, 0.3743], ["Ge", 0.7452, 0.9963, 0.3745], ["Ge", 0.501, 0.7548, 0.3764], ["Ge", 0.7587, 0.5077, 0.3764], ["Ge", 0.125, 0.125, 0.3281], ["Ge", 0.375, 0.375, 0.3281], ["Ge", 0.125, 0.625, 0.3281], ["Ge", 0.375, 0.875, 0.3281], ["Ge", 0.625, 0.125, 0.3281], ["Ge", 0.875, 0.375, 0.3281], ["Ge", 0.625, 0.625, 0.3281], ["Ge", 0.875, 0.875, 0.3281], ["Ge", 0.0, 0.0, 0.2812], ["Ge", 0.25, 0.25, 0.2812], ["Ge", 0.0, 0.5, 0.2812], ["Ge", 0.25, 0.75, 0.2812], ["Ge", 0.5, 0.0, 0.2812], ["Ge", 0.75, 0.25, 0.2812], ["Ge", 0.5, 0.5, 0.2812], ["Ge", 0.75, 0.75, 0.2812], ["Ge", 0.125, 0.375, 0.2343], ["Ge", 0.375, 0.125, 0.2343], ["Ge", 0.125, 0.875, 0.2343], ["Ge", 0.375, 0.625, 0.2343], ["Ge", 0.625, 0.375, 0.2343], ["Ge", 0.875, 0.125, 0.2343], ["Ge", 0.625, 0.875, 0.2343], ["Ge", 0.875, 0.625, 0.2343], ["Ge", 0.0, 0.25, 0.1875], ["Ge", 0.25, 0.0, 0.1875], ["Ge", 0.0, 0.75, 0.1875], ["Ge", 0.25, 0.5, 0.1875], ["Ge", 0.5, 0.25, 0.1875], ["Ge", 0.75, 0.0, 0.1875], ["Ge", 0.5, 0.75, 0.1875], ["Ge", 0.75, 0.5, 0.1875], ["Ge", 0.125, 0.125, 0.1406], ["Ge", 0.375, 0.375, 0.1406], ["Ge", 0.125, 0.625, 0.1406], ["Ge", 0.375, 0.875, 0.1406], ["Ge", 0.625, 0.125, 0.1406], ["Ge", 0.875, 0.375, 0.1406], ["Ge", 0.625, 0.625, 0.1406], ["Ge", 0.875, 0.875, 0.1406], ["Ge", 0.0022, 0.0019, 0.096], ["Ge", 0.2513, 0.2551, 0.0912], ["Ge", 0.002, 0.5034, 0.0898], ["Ge", 0.2527, 0.7421, 0.0904], ["Ge", 0.5042, 0.9976, 0.095], ["Ge", 0.751, 0.2522, 0.0906], ["Ge", 0.5038, 0.494, 0.0939], ["Ge", 0.755, 0.7519, 0.0935], ["Ge", 0.1399, 0.3948, 0.0399], ["Ge", 0.3897, 0.1268, 0.0496], ["Ge", 0.1157, 0.8719, 0.0492], ["Ge", 0.3934, 0.6199, 0.0424], ["Ge", 0.6141, 0.366, 0.0422], ["Ge", 0.8909, 0.1306, 0.0467], ["Ge", 0.6333, 0.8825, 0.0475], ["Ge", 0.8771, 0.6337, 0.042], ["Ge", 0.0406, 0.2369, 0.9971], ["Ge", 0.2538, 0.9989, 0.0089], ["Ge", 0.9608, 0.8015, 0.9944], ["Ge", 0.3142, 0.4636, 0.9891], ["Ge", 0.4798, 0.2354, 0.9827], ["Ge", 0.7712, 0.0029, 0.0005], ["Ge", 0.5613, 0.7172, 0.002], ["Ge", 0.7039, 0.5417, 0.0062], ["Zr", 0.8124, 0.5611, 0.6531], ["Zr", 0.9623, 0.0678, 0.7363], ["O", 0.9387, 0.5731, 0.8208], ["O", 0.1217, 0.854, 0.829], ["Zr", 0.5156, 0.6618, 0.7222], ["Zr", 0.527, 0.8742, 0.6376], ["O", 0.2059, 0.1071, 0.6056], ["O", 0.5562, 0.2562, 0.8588], ["O", 0.6552, 0.1271, 0.6997], ["Zr", 0.2839, 0.0427, 0.7215], ["O", 0.8538, 0.2201, 0.7645], ["O", 0.0302, 0.4144, 0.7283], ["O", 0.1482, 0.6075, 0.7939], ["O", 0.6214, 0.3579, 0.7462], ["O", 0.7363, 0.1271, 0.9676], ["O", 0.4941, 0.5287, 0.7696], ["Zr", 0.8094, 0.7931, 0.7252], ["Zr", 0.7515, 0.5089, 0.5417], ["O", 0.3727, 0.2111, 0.7011], ["O", 0.1765, 0.3436, 0.652], ["O", 0.602, 0.4066, 0.535], ["N", 0.8992, 0.9539, 0.603], ["O", 0.4305, 0.1714, 0.5936], ["Zr", 0.0898, 0.5074, 0.8563], ["Zr", 0.5871, 0.4058, 0.8144], ["O", 0.6478, 0.8163, 0.587], ["Zr", 0.2338, 0.7893, 0.5828], ["Zr", 0.9523, 0.7505, 0.8384], ["O", 0.9142, 0.9285, 0.6957], ["O", 0.3887, 0.3998, 0.5853], ["O", 0.7735, 0.1331, 0.8468], ["O", 0.5557, 0.3274, 0.6624], ["O", 0.1519, 0.1205, 0.9961], ["Zr", 0.7464, 0.274, 0.7152], ["Zr", 0.3196, 0.5309, 0.542], ["O", 0.13, 0.0258, 0.8881], ["O", 0.0728, 0.8042, 0.954], ["O", 0.1262, 0.9417, 0.7134], ["N", 0.4463, 0.9939, 0.6886], ["O", 0.8266, 0.6041, 0.726], ["N", 0.9586, 0.77, 0.7698], ["Zr", 0.5154, 0.7508, 0.5413], ["Zr", 0.9901, 0.3005, 0.5355], ["Zr", 0.1758, 0.842, 0.9045], ["Zr", 0.4309, 0.157, 0.8254], ["O", 0.7658, 0.4113, 0.8244], ["O", 0.4426, 0.7404, 0.6679], ["O", 0.3681, 0.5316, 0.9378], ["O", 0.9863, 0.4853, 0.6319], ["Hf", 0.9869, 0.5831, 0.7531], ["O", 0.6203, 0.0445, 0.621], ["N", 0.1466, 0.6086, 0.5032], ["Hf", 0.5943, 0.9697, 0.7323], ["Zr", 0.1396, 0.3024, 0.7676], ["O", 0.8763, 0.7322, 0.6619], ["O", 0.9767, 0.4804, 0.9053], ["Zr", 0.2755, 0.6461, 0.6783], ["O", 0.227, 0.6038, 0.5968], ["O", 0.4691, 0.6225, 0.5846], ["O", 0.2663, 0.1551, 0.7828], ["O", 0.3211, 0.7334, 0.5242], ["Zr", 0.7807, 0.0151, 0.6507], ["O", 0.271, 0.4158, 0.7546], ["O", 0.4747, 0.5966, 0.5032], ["O", 0.7754, 0.9651, 0.7632], ["N", 0.8335, 0.8779, 0.9679], ["N", 0.2905, 0.9832, 0.9509], ["Zr", 0.3263, 0.5568, 0.7975], ["Zr", 0.8119, 0.4948, 0.8931], ["O", 0.8344, 0.8812, 0.8552], ["O", 0.3712, 0.7069, 0.8319], ["O", 0.3179, 0.2324, 0.8792], ["N", 0.099, 0.6768, 0.7047], ["Zr", 0.1698, 0.786, 0.7616], ["N", 0.34, 0.3127, 0.9661], ["O", 0.2204, 0.8089, 0.6489], ["Hf", 0.0454, 0.5656, 0.5774], ["N", 0.4068, 0.5101, 0.681], ["O", 0.4416, 0.312, 0.7916], ["N", 0.3998, 0.8758, 0.5885], ["O", 0.2694, 0.4724, 0.8557], ["O", 0.4543, 0.9513, 0.5123], ["O", 0.0907, 0.1869, 0.7161], ["O", 0.8103, 0.3101, 0.516], ["Zr", 0.414, 0.3831, 0.8993], ["N", 0.939, 0.4901, 0.5259], ["O", 0.8823, 0.1587, 0.6795], ["O", 0.6486, 0.0018, 0.8976], ["Zr", 0.4554, 0.9476, 0.9151], ["Zr", 0.5059, 0.1537, 0.6553], ["Hf", 0.0408, 0.8113, 0.6642], ["Zr", 0.0091, 0.3211, 0.6678], ["O", 0.0667, 0.2483, 0.9394], ["O", 0.0871, 0.6876, 0.8789], ["N", 0.5679, 0.82, 0.8614], ["N", 0.7017, 0.6835, 0.5188], ["O", 0.7393, 0.5147, 0.9507], ["N", 0.5651, 0.7685, 0.9446], ["N", 0.0466, 0.3408, 0.8231], ["Zr", 0.7229, 0.8208, 0.9099], ["Zr", 0.483, 0.2807, 0.5366], ["O", 0.4996, 0.109, 0.945], ["N", 0.148, 0.3991, 0.5544], ["N", 0.3241, 0.6853, 0.7416], ["O", 0.809, 0.6787, 0.8862], ["N", 0.6855, 0.881, 0.6812], ["Zr", 0.7064, 0.9826, 0.8273], ["Zr", 0.0424, 0.0515, 0.5789], ["O", 0.8577, 0.6309, 0.5852], ["N", 0.5926, 0.1627, 0.4982], ["N", 0.3061, 0.1888, 0.5233], ["N", 0.3781, 0.3923, 0.4903], ["Hf", 0.8228, 0.8028, 0.5703], ["Hf", 0.335, 0.0349, 0.5591], ["Zr", 0.4383, 0.3686, 0.7232], ["O", 0.0344, 0.0838, 0.7957], ["O", 0.8063, 0.3053, 0.896], ["Hf", 0.4498, 0.8606, 0.8102], ["O", 0.5643, 0.3183, 0.9398], ["N", 0.5222, 0.5073, 0.8646], ["O", 0.705, 0.4817, 0.6056], ["N", 0.8675, 0.8685, 0.5064], ["Hf", 0.6749, 0.1858, 0.9102], ["O", 0.1767, 0.9397, 0.5521], ["O", 0.338, 0.783, 0.9129], ["Zr", 0.2393, 0.2881, 0.5956], ["Zr", 0.213, 0.1494, 0.9264], ["Zr", 0.1871, 0.0203, 0.823], ["O", 0.0025, 0.2319, 0.5977], ["Zr", 0.5263, 0.4946, 0.6301], ["N", 0.002, 0.1147, 0.5181], ["Hf", 0.8764, 0.2741, 0.8305], ["O", 0.8309, 0.3891, 0.6779], ["N", 0.3664, 0.995, 0.8574], ["N", 0.5451, 0.0364, 0.7951], ["Zr", 0.4707, 0.6753, 0.8904], ["N", 0.2948, 0.9263, 0.7725], ["O", 0.0487, 0.7499, 0.5962], ["O", 0.6358, 0.5931, 0.6739], ["N", 0.5734, 0.8016, 0.7602]]}, "structure_after_r2scan": {"lattice_angstrom": [[11.361, 0.0, 0.0], [0.0, 11.361, 0.0], [0.0, 0.0, 30.3]], "sites_fractional": [["Ge", 0.9508, 0.9854, 0.4808], ["Ge", 0.2799, 0.2604, 0.4702], ["Ge", 0.0181, 0.5187, 0.4751], ["Ge", 0.2276, 0.7141, 0.4712], ["Ge", 0.517, 0.0268, 0.4691], ["Ge", 0.7166, 0.2317, 0.4737], ["Ge", 0.4723, 0.4887, 0.4587], ["Ge", 0.7681, 0.7591, 0.4736], ["Ge", 0.1155, 0.3623, 0.4278], ["Ge", 0.3786, 0.126, 0.418], ["Ge", 0.1162, 0.8823, 0.4328], ["Ge", 0.36, 0.6252, 0.4142], ["Ge", 0.6315, 0.3783, 0.4218], ["Ge", 0.8558, 0.1154, 0.4251], ["Ge", 0.6272, 0.8746, 0.4254], ["Ge", 0.8845, 0.6299, 0.4234], ["Ge", 0.9916, 0.2414, 0.3787], ["Ge", 0.2451, 0.9964, 0.378], ["Ge", 0.0065, 0.757, 0.3777], ["Ge", 0.2361, 0.4885, 0.3751], ["Ge", 0.5044, 0.2538, 0.3746], ["Ge", 0.744, 0.9946, 0.3749], ["Ge", 0.4996, 0.7524, 0.376], ["Ge", 0.756, 0.5048, 0.3764], ["Ge", 0.125, 0.125, 0.3281], ["Ge", 0.375, 0.375, 0.3281], ["Ge", 0.125, 0.625, 0.3281], ["Ge", 0.375, 0.875, 0.3281], ["Ge", 0.625, 0.125, 0.3281], ["Ge", 0.875, 0.375, 0.3281], ["Ge", 0.625, 0.625, 0.3281], ["Ge", 0.875, 0.875, 0.3281], ["Ge", 0.0, 0.0, 0.2812], ["Ge", 0.25, 0.25, 0.2812], ["Ge", 0.0, 0.5, 0.2812], ["Ge", 0.25, 0.75, 0.2812], ["Ge", 0.5, 0.0, 0.2812], ["Ge", 0.75, 0.25, 0.2812], ["Ge", 0.5, 0.5, 0.2812], ["Ge", 0.75, 0.75, 0.2812], ["Ge", 0.125, 0.375, 0.2343], ["Ge", 0.375, 0.125, 0.2343], ["Ge", 0.125, 0.875, 0.2343], ["Ge", 0.375, 0.625, 0.2343], ["Ge", 0.625, 0.375, 0.2343], ["Ge", 0.875, 0.125, 0.2343], ["Ge", 0.625, 0.875, 0.2343], ["Ge", 0.875, 0.625, 0.2343], ["Ge", 0.0, 0.25, 0.1875], ["Ge", 0.25, 0.0, 0.1875], ["Ge", 0.0, 0.75, 0.1875], ["Ge", 0.25, 0.5, 0.1875], ["Ge", 0.5, 0.25, 0.1875], ["Ge", 0.75, 0.0, 0.1875], ["Ge", 0.5, 0.75, 0.1875], ["Ge", 0.75, 0.5, 0.1875], ["Ge", 0.125, 0.125, 0.1406], ["Ge", 0.375, 0.375, 0.1406], ["Ge", 0.125, 0.625, 0.1406], ["Ge", 0.375, 0.875, 0.1406], ["Ge", 0.625, 0.125, 0.1406], ["Ge", 0.875, 0.375, 0.1406], ["Ge", 0.625, 0.625, 0.1406], ["Ge", 0.875, 0.875, 0.1406], ["Ge", 0.003, 0.0011, 0.0962], ["Ge", 0.2508, 0.2534, 0.0913], ["Ge", 0.0012, 0.5025, 0.0904], ["Ge", 0.2503, 0.7401, 0.0912], ["Ge", 0.503, 0.9973, 0.0955], ["Ge", 0.749, 0.2514, 0.091], ["Ge", 0.5033, 0.4926, 0.0942], ["Ge", 0.7543, 0.751, 0.0937], ["Ge", 0.1341, 0.3876, 0.0405], ["Ge", 0.3833, 0.1199, 0.0489], ["Ge", 0.1095, 0.8646, 0.0493], ["Ge", 0.3878, 0.6161, 0.0431], ["Ge", 0.607, 0.3583, 0.0417], ["Ge", 0.8837, 0.1236, 0.0471], ["Ge", 0.6273, 0.8779, 0.0479], ["Ge", 0.8709, 0.6262, 0.0421], ["Ge", 0.0334, 0.2286, 0.9997], ["Ge", 0.2456, 0.9909, 0.01], ["Ge", 0.9517, 0.7928, 0.9952], ["Ge", 0.3078, 0.4585, 0.9894], ["Ge", 0.4686, 0.2268, 0.9834], ["Ge", 0.7661, 0.9933, 0.0015], ["Ge", 0.555, 0.7105, 0.0037], ["Ge", 0.6954, 0.5351, 0.0079], ["Zr", 0.7987, 0.5482, 0.6536], ["Zr", 0.9508, 0.0556, 0.7374], ["O", 0.9271, 0.5626, 0.8222], ["O", 0.1087, 0.8437, 0.8303], ["Zr", 0.5021, 0.6511, 0.7241], ["Zr", 0.5163, 0.8628, 0.6393], ["O", 0.1984, 0.1026, 0.604], ["O", 0.5425, 0.2479, 0.86], ["O", 0.6412, 0.1187, 0.7004], ["Zr", 0.2723, 0.0305, 0.7229], ["O", 0.8426, 0.2103, 0.7663], ["O", 0.0207, 0.4033, 0.7285], ["O", 0.1375, 0.5958, 0.7951], ["O", 0.6118, 0.3518, 0.7453], ["O", 0.727, 0.1152, 0.9681], ["O", 0.4784, 0.514, 0.7695], ["Zr", 0.7976, 0.7813, 0.726], ["Zr", 0.7421, 0.5003, 0.5412], ["O", 0.358, 0.1993, 0.7007], ["O", 0.1639, 0.3342, 0.6509], ["O", 0.5955, 0.3991, 0.5288], ["N", 0.8876, 0.9446, 0.6034], ["O", 0.4228, 0.1621, 0.593], ["Zr", 0.0775, 0.4978, 0.8587], ["Zr", 0.5745, 0.3922, 0.8139], ["O", 0.6394, 0.8048, 0.5877], ["Zr", 0.2235, 0.78, 0.5835], ["Zr", 0.939, 0.7393, 0.8403], ["O", 0.9019, 0.916, 0.6965], ["O", 0.3837, 0.3929, 0.5835], ["O", 0.7588, 0.1231, 0.8481], ["O", 0.5366, 0.3192, 0.6615], ["O", 0.1456, 0.1142, 0.9981], ["Zr", 0.7368, 0.2634, 0.7171], ["Zr", 0.3118, 0.5255, 0.541], ["O", 0.1195, 0.0183, 0.8892], ["O", 0.0622, 0.7959, 0.9544], ["O", 0.1142, 0.9307, 0.7133], ["N", 0.436, 0.9835, 0.6893], ["O", 0.819, 0.5925, 0.7252], ["N", 0.9446, 0.7581, 0.7711], ["Zr", 0.5076, 0.7445, 0.5421], ["Zr", 0.9807, 0.2896, 0.5375], ["Zr", 0.166, 0.834, 0.9057], ["Zr", 0.4197, 0.1446, 0.827], ["O", 0.7525, 0.4011, 0.8261], ["O", 0.4311, 0.729, 0.6685], ["O", 0.3672, 0.5248, 0.9384], ["O", 0.9742, 0.4731, 0.6319], ["Hf", 0.9758, 0.5704, 0.7551], ["O", 0.6102, 0.0355, 0.6213], ["N", 0.1459, 0.5959, 0.4997], ["Hf", 0.5825, 0.96, 0.7343], ["Zr", 0.1277, 0.289, 0.7696], ["O", 0.8636, 0.7213, 0.6612], ["O", 0.9656, 0.4695, 0.9076], ["Zr", 0.2633, 0.6362, 0.681], ["O", 0.2137, 0.5942, 0.5943], ["O", 0.4559, 0.6161, 0.584], ["O", 0.256, 0.1425, 0.7845], ["O", 0.3115, 0.7278, 0.5239], ["Zr", 0.7687, 0.006, 0.6516], ["O", 0.2608, 0.401, 0.7576], ["O", 0.4671, 0.594, 0.5026], ["O", 0.763, 0.9556, 0.764], ["N", 0.8241, 0.8678, 0.9683], ["N", 0.2771, 0.9739, 0.9515], ["Zr", 0.3152, 0.5438, 0.8006], ["Zr", 0.8006, 0.4831, 0.8954], ["O", 0.8221, 0.8707, 0.8564], ["O", 0.358, 0.6953, 0.834], ["O", 0.3071, 0.2199, 0.8799], ["N", 0.086, 0.6671, 0.7059], ["Zr", 0.157, 0.7748, 0.764], ["N", 0.3294, 0.3067, 0.9664], ["O", 0.2069, 0.7966, 0.649], ["Hf", 0.0326, 0.5557, 0.5793], ["N", 0.3899, 0.4987, 0.6808], ["O", 0.4372, 0.2909, 0.7894], ["N", 0.3899, 0.8689, 0.5886], ["O", 0.2545, 0.4594, 0.8579], ["O", 0.449, 0.9416, 0.5116], ["O", 0.0796, 0.1756, 0.7164], ["O", 0.8036, 0.3016, 0.5155], ["Zr", 0.4041, 0.3693, 0.9001], ["N", 0.9319, 0.4827, 0.5251], ["O", 0.8705, 0.1465, 0.6814], ["O", 0.6361, 0.9894, 0.8988], ["Zr", 0.4446, 0.9352, 0.9168], ["Zr", 0.4942, 0.1428, 0.6562], ["Hf", 0.0288, 0.8008, 0.6656], ["Zr", 0.9985, 0.3094, 0.6696], ["O", 0.0558, 0.2377, 0.9414], ["O", 0.0756, 0.6771, 0.8798], ["N", 0.5571, 0.8059, 0.8626], ["N", 0.6957, 0.6758, 0.5182], ["O", 0.723, 0.5082, 0.9514], ["N", 0.5533, 0.7588, 0.9459], ["N", 0.0325, 0.3317, 0.8238], ["Zr", 0.7112, 0.8088, 0.9114], ["Zr", 0.4773, 0.2718, 0.5366], ["O", 0.4882, 0.0992, 0.9457], ["N", 0.1394, 0.385, 0.5535], ["N", 0.3135, 0.675, 0.7433], ["O", 0.798, 0.6674, 0.8868], ["N", 0.674, 0.8724, 0.6821], ["Zr", 0.6948, 0.9718, 0.829], ["Zr", 0.032, 0.0429, 0.5804], ["O", 0.8463, 0.6177, 0.5858], ["N", 0.5883, 0.1539, 0.4972], ["N", 0.307, 0.1806, 0.5213], ["N", 0.3737, 0.3867, 0.4892], ["Hf", 0.8177, 0.7925, 0.5728], ["Hf", 0.3272, 0.0249, 0.5595], ["Zr", 0.4246, 0.3565, 0.7232], ["O", 0.0264, 0.0742, 0.7959], ["O", 0.7941, 0.2949, 0.8976], ["Hf", 0.4387, 0.8468, 0.8122], ["O", 0.5547, 0.3074, 0.9406], ["N", 0.4997, 0.4957, 0.8619], ["O", 0.6898, 0.4713, 0.6045], ["N", 0.8624, 0.8623, 0.5074], ["Hf", 0.6628, 0.1735, 0.9119], ["O", 0.1676, 0.931, 0.5532], ["O", 0.3264, 0.772, 0.915], ["Zr", 0.2349, 0.2816, 0.5962], ["Zr", 0.2015, 0.141, 0.9286], ["Zr", 0.1761, 0.0096, 0.8248], ["O", 0.9854, 0.2187, 0.5986], ["Zr", 0.5121, 0.4872, 0.6313], ["N", 0.996, 0.1066, 0.5189], ["Hf", 0.8628, 0.2641, 0.8326], ["O", 0.8193, 0.3761, 0.6777], ["N", 0.355, 0.9791, 0.8584], ["N", 0.5332, 0.022, 0.7969], ["Zr", 0.4557, 0.6607, 0.8929], ["N", 0.2809, 0.9132, 0.7734], ["O", 0.0341, 0.7412, 0.5949], ["O", 0.623, 0.5833, 0.6743], ["N", 0.5621, 0.7896, 0.7605]]}, "definitions": "The barrier for holes is the channel's valence edge less the insulator's, and that for electrons is the insulator's conduction edge less the channel's. By our own rule, the glass's valence edge passes over one filled level for every 20 anions, which in oxides usually puts it 0.2 to 0.7 eV under the highest, and with nitrogen can put it further. Its conduction edge passes over up to as many empty levels that are spread over fewer than ten atoms.", "run_times": ["r²SCAN and HSE06 on the channel's crystal in our DFT code (8 atoms): 44 s on 16 vCPUs (Intel Xeon).", "melt, quench and vibrations of the glass with PET-MAD, 6 runs (96 atoms): 1,234 to 2,062 s each on 4 vCPUs (AMD EPYC, Intel Xeon).", "r²SCAN relaxation of the glass in our DFT code, 6 runs (96 atoms): 210 to 703 s each on 16 vCPUs (AMD EPYC, Intel Xeon).", "levels of the glass in our DFT code, once with HSE06 and twice with dielectric-dependent PBE0, 6 runs (96 atoms): 245 to 537 s each on 16 vCPUs (AMD EPYC, Intel Xeon).", "melt and quench of the insulator on the channel with PET-MAD, 10 runs (228 atoms): 616 to 1,154 s each on 16 vCPUs (AMD EPYC, Intel Xeon).", "r²SCAN relaxation of the stack in our DFT code, 10 runs (228 atoms): 273 to 1,086 s each on 16 vCPUs (AMD EPYC, Intel Xeon)."]}